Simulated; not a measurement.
{"formula": "Zr2PdZn3", "space_group": "Fmmm", "property": "optical response and colour of a metal", "method": {"name": "r²SCAN", "program": "dft", "known_error": "In our tests on 21 metals, its reflectance near 633 nm missed the measured one by 4 percentage points in the median, but by 19 to 28 in copper, TiN and AuAl₂, and in an earlier test by 38 in VN."}, "notes": ["The spectrum is that of independent particles, without local fields or spin–orbit coupling. The free electrons' damping isn't calculated, but taken as 0.1 eV. The transitions between bands are smeared by 0.1 eV, and their lifetimes, which would smooth peaks and dips, are left out.", "A reflectance is a flat surface's at normal incidence, and the colour is that of its mirror reflection in daylight. They and ε are means over polarisations. The film is free-standing and has that mean ε, and the sunlight is AM1.5G. The sphere is far smaller than the wavelength, and a value for a range is a mean over photon energy.", "The lowest plasmon is taken as the first energy at which ε₁ rises through zero with an ε₂ under 2, or under 5 if that zero is sharp. The strongest peak of energy loss can lie far higher. Over 8 eV ε₁ often grazes zero, so the plasmon can be many eV wide, and another zero could have counted. Its energy hasn't been tested against measurement."], "structure": {"cell": {"a": 5.762, "b": 8.966, "c": 15.502}, "sites": [["Zr", "8f", 0.25, 0.25, 0.25], ["Zr", "8g", 0.2454, 0, 0], ["Pd", "8i", 0, 0, 0.1666], ["Zn", "8i", 0, 0, 0.3353], ["Zn", "16m", 0, 0.2474, 0.4178]], "relaxed_in": "r²SCAN", "starting_structure": "a calculated one from the Alexandria database"}, "values": {"unscreened_plasma_energy_of_free_electrons_eV": 4.3, "least_unscreened_plasma_energy_over_polarisations_eV": 2.57, "polarisation_of_plasmon_and_onset": "along a", "lowest_plasmon_eV": 14.4, "interband_onset_eV": null, "reflectance_percent": {"450 nm": 57, "550 nm": 62, "633 nm": 65, "650 nm": 65}, "permittivity_at_633_nm": {"ε1": -12, "ε2": 28}, "interband_ε2": {"0.5 eV": 53, "0.75 eV": 39, "1 eV": 33, "1.25 eV": 36, "1.5 eV": 35, "2 eV": 26, "3 eV": 12, "5 eV": 7.9}, "plasmonic_quality_−ε1/ε2_at_633_nm": 0.42, "colour_CIELAB": {"L*": 83, "a*": 1, "b*": 5, "C*": 5}, "sunlight_absorbed_by_an_opaque_piece_percent": 38, "daylight_through_a_10_nm_film_percent": 21, "width_of_hyperbolic_range_eV": 0.0, "absorption_of_a_small_sphere_in_water_um2_per_um3": {"400 to 700 nm": 14, "700 to 1350 nm": 4.1}, "mean_interband_ε2_from_800_to_2500_nm": 38}, "ground_state": {"method": "r²SCAN", "program": "dft", "energy_above_hull_meV_per_atom": 44, "magnetic_order": "none"}, "notes_on_the_results": {"notes": ["The free electrons' plasma energy is 4.30 eV (6.5 along a, 2.7 along b and 2.6 along c). The plasmon is given for light polarised along a, where the crystal conducts best. With the transitions between bands, the lowest plasmon lies at 14.40 eV, where that polarisation's ε₁ rises through zero and ε₂, with the free electrons' part, is 0.74.", "For light polarised along a, the ε₂ of the transitions between bands is already over 1 at 0.3 eV, the lowest energy that is looked at, so no onset is given. A clear window, in which it stays under 1 just above the plasmon, is looked for only where the plasmon lies under 5 eV.", "At 633 nm, by axis, ε is −29 + 38i along a, −2.3 + 22i along b and −4.0 + 24i along c. Depending on the polarisation, it reflects 78% along a, 57% along b and 60% along c, a contrast of 20 points by the unrounded values.", "The absorption of a small sphere of it in water has no strong, clear peak between 0.5 and 5 eV, but rises to 65 μm² per μm³ by 5 eV. The sphere's plasmon needs ε₁ near −3.5 and a small ε₂.", "From 0.80 eV to 1.85 eV, ε₁ is negative for one polarisation and positive for another, and that is the widest of several such stretches. But to count as hyperbolic it has to be larger in size than ε₂ in both, and no such range is 0.05 eV wide. Within that stretch it comes nearest at 1.49 eV, where ε is −14 + 55i along a, 4.1 + 27i along b and 6.7 + 27i along c."]}, "run_times": {"this_property": ["r²SCAN single point with independent-particle optics (12 atoms, 300 k-points, 150-point k-mesh for the optics, 170 bands, k·p interpolation between the k-points): 2.2 min on 4 vCPUs (AMD EPYC)."]}}